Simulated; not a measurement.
{"material": "amorphous Al₀.₈Zn₀.₂O₁.₄ on GaN", "family": "amorphous insulators on GaN and silicon carbide", "design": {"channel": "GaN", "host": "Al", "guest": "Zn", "share": 0.2, "nitrogen": 0}, "what": "one periodic stack of amorphous Al₀.₈Zn₀.₂O₁.₄ and GaN(0001), with two interfaces", "formula": "Al44Ga120Zn11H18N120O86", "method": "Quenched from the melt with the learned potential PET-MAD, and partly relaxed in r²SCAN with the channel's inner planes held. The barriers use this stack's line-up, HSE06 edges for the channel, and dielectric-dependent PBE0 edges for the vibrating glass. The channel is two mirrored halves, whose backs are capped with hydrogen and face each other across a gap.", "check_against_measurements": {"summary": "Barriers for holes were compared with 18 photoemission values from three groups, mostly of simple oxides on GaN. A change of insulator within one group's values was 0.63 eV off, against 1.03 eV for predicting no change, but among the metal oxides alone it was hardly better than predicting no change. Barriers for electrons failed the same check (1.6 eV off, no better than no change), and oxynitrides, the interface's own dipole and the other properties are unchecked.", "properties": {"barrier for holes": {"bar": "missed, with an error in a change of 0.63 eV, where 0.5 was allowed and predicting no change gives 1.03", "least_change_taken_as_resolved": "0.65 eV"}}, "failed": {"barrier for electrons": "an error in a change of 1.63 eV, against a bar of 0.50 and 1.60 for predicting no change"}}, "known_limit": "Against 12 measured cases on GaN and SiC, ten of this method's conduction edges were within about 0.8 eV, as often high as low. MgO's was about 3 eV too low, and that of an oxide of Al and Ti 1.5 eV too high. So a change in the barrier for electrons between insulators was no better than predicting none.", "caveats": ["By our own rule, a cell is partly crystallised if its cations' strongest Bragg peak is over half a perfect crystal's. Glassy ones have 0.15 to 0.4 of it, and some lie between.", "The hybrid's gaps of these glasses can miss those of real films by about 2 eV either way. Silica's is 9.9 eV against a measured 8.9 (Afanas'ev and Stesmans, 2000), and MgO's barriers on GaN are 2.3 eV for holes and 0.1 for electrons, against a measured 1.2 and 2.8 (Supardan and colleagues, 2019)."], "against_photoemission": "This very pair wasn't compared. In the check's Al₂O₃ on GaN, the insulator's conduction edge over the channel's valence edge is 0.13 eV above the median of 3 series of measurements (whose values span 0.8 eV), and the barrier for holes is within 0.1 eV of the median of 2 series of measurements (whose values span 0.8 eV). This design may miss by another amount.", "quench_ps": 14.4, "partly_crystallised": false, "strongest_bragg_peak_of_the_cations": 0.193, "barriers_ev": {"electrons": 1.547, "holes": 1.753}, "r2scan_gap_at_one_k_point_ev": 2.167, "largest_force_left_ev_angstrom": 0.051, "structure_from_learned_potential": {"lattice_angstrom": [[9.567, 5.524, 0.0], [-9.567, 5.524, 0.0], [0.0, 0.0, 45.746]], "sites_fractional": [["Ga", 0.0093, 0.5008, 0.6116], ["Ga", 0.173, 0.8374, 0.6131], ["Ga", 0.001, 0.9958, 0.6124], ["Ga", 0.1761, 0.3354, 0.6149], ["Ga", 0.3369, 0.6657, 0.6124], ["Ga", 0.3395, 0.1714, 0.6133], ["Ga", 0.5037, 0.4991, 0.6132], ["Ga", 0.6696, 0.8323, 0.6122], ["Ga", 0.5048, 0.004, 0.612], ["Ga", 0.6772, 0.3367, 0.6117], ["Ga", 0.8426, 0.6643, 0.6145], ["Ga", 0.8357, 0.1649, 0.6118], ["N", 0.1733, 0.6701, 0.5991], ["N", 0.3386, 0.0047, 0.5988], ["N", 0.1685, 0.1661, 0.6003], ["N", 0.3377, 0.4992, 0.5983], ["N", 0.5034, 0.8347, 0.5996], ["N", 0.5088, 0.3363, 0.5994], ["N", 0.674, 0.6662, 0.6005], ["N", 0.8347, 0.9984, 0.5986], ["N", 0.6723, 0.1684, 0.598], ["N", 0.8425, 0.5016, 0.5982], ["N", 0.0033, 0.8315, 0.5989], ["N", 0.0063, 0.3305, 0.6], ["Ga", 0.1677, 0.6677, 0.5564], ["Ga", 0.3337, 0.0007, 0.5564], ["Ga", 0.1669, 0.1669, 0.557], ["Ga", 0.3335, 0.4995, 0.5563], ["Ga", 0.5002, 0.8335, 0.5564], ["Ga", 0.501, 0.3337, 0.5565], ["Ga", 0.6679, 0.6662, 0.557], ["Ga", 0.8335, 0.9997, 0.5561], ["Ga", 0.6672, 0.1669, 0.5559], ["Ga", 0.8345, 0.5007, 0.5561], ["Ga", 0.0001, 0.8326, 0.5566], ["Ga", 0.0012, 0.3328, 0.5567], ["N", 0.0, 0.5, 0.5426], ["N", 0.1667, 0.8333, 0.5426], ["N", 0.0, 0.0, 0.5426], ["N", 0.1667, 0.3333, 0.5426], ["N", 0.3333, 0.6667, 0.5426], ["N", 0.3333, 0.1667, 0.5426], ["N", 0.5, 0.5, 0.5426], ["N", 0.6667, 0.8333, 0.5426], ["N", 0.5, 0.0, 0.5426], ["N", 0.6667, 0.3333, 0.5426], ["N", 0.8333, 0.6667, 0.5426], ["N", 0.8333, 0.1667, 0.5426], ["Ga", 0.0, 0.5, 0.4998], ["Ga", 0.1667, 0.8333, 0.4998], ["Ga", 0.0, 0.0, 0.4998], ["Ga", 0.1667, 0.3333, 0.4998], ["Ga", 0.3333, 0.6667, 0.4998], ["Ga", 0.3333, 0.1667, 0.4998], ["Ga", 0.5, 0.5, 0.4998], ["Ga", 0.6667, 0.8333, 0.4998], ["Ga", 0.5, 0.0, 0.4998], ["Ga", 0.6667, 0.3333, 0.4998], ["Ga", 0.8333, 0.6667, 0.4998], ["Ga", 0.8333, 0.1667, 0.4998], ["N", 0.1667, 0.6667, 0.4858], ["N", 0.3333, 1.0, 0.4858], ["N", 0.1667, 0.1667, 0.4858], ["N", 0.3333, 0.5, 0.4858], ["N", 0.5, 0.8333, 0.4858], ["N", 0.5, 0.3333, 0.4858], ["N", 0.6667, 0.6667, 0.4858], ["N", 0.8333, 1.0, 0.4858], ["N", 0.6667, 0.1667, 0.4858], ["N", 0.8333, 0.5, 0.4858], ["N", 0.0, 0.8333, 0.4858], ["N", 1.0, 0.3333, 0.4858], ["Ga", 0.1667, 0.6667, 0.443], ["Ga", 0.3333, 1.0, 0.443], ["Ga", 0.1667, 0.1667, 0.443], ["Ga", 0.3333, 0.5, 0.443], ["Ga", 0.5, 0.8333, 0.443], ["Ga", 0.5, 0.3333, 0.443], ["Ga", 0.6667, 0.6667, 0.443], ["Ga", 0.8333, 1.0, 0.443], ["Ga", 0.6667, 0.1667, 0.443], ["Ga", 0.8333, 0.5, 0.443], ["Ga", 0.0, 0.8333, 0.443], ["Ga", 1.0, 0.3333, 0.443], ["N", 0.0, 0.5, 0.429], ["N", 0.1667, 0.8333, 0.429], ["N", 0.0, 0.0, 0.429], ["N", 0.1667, 0.3333, 0.429], ["N", 0.3333, 0.6667, 0.429], ["N", 0.3333, 0.1667, 0.429], ["N", 0.5, 0.5, 0.429], ["N", 0.6667, 0.8333, 0.429], ["N", 0.5, 0.0, 0.429], ["N", 0.6667, 0.3333, 0.429], ["N", 0.8333, 0.6667, 0.429], ["N", 0.8333, 0.1667, 0.429], ["Ga", 0.0, 0.5, 0.3862], ["Ga", 0.1667, 0.8333, 0.3862], ["Ga", 0.0, 0.0, 0.3862], ["Ga", 0.1667, 0.3333, 0.3862], ["Ga", 0.3333, 0.6667, 0.3862], ["Ga", 0.3333, 0.1667, 0.3862], ["Ga", 0.5, 0.5, 0.3862], ["Ga", 0.6667, 0.8333, 0.3862], ["Ga", 0.5, 0.0, 0.3862], ["Ga", 0.6667, 0.3333, 0.3862], ["Ga", 0.8333, 0.6667, 0.3862], ["Ga", 0.8333, 0.1667, 0.3862], ["N", 0.1667, 0.6667, 0.3722], ["N", 0.3333, 1.0, 0.3722], ["N", 0.1667, 0.1667, 0.3722], ["N", 0.3333, 0.5, 0.3722], ["N", 0.5, 0.8333, 0.3722], ["N", 0.5, 0.3333, 0.3722], ["N", 0.6667, 0.6667, 0.3722], ["N", 0.8333, 1.0, 0.3722], ["N", 0.6667, 0.1667, 0.3722], ["N", 0.8333, 0.5, 0.3722], ["N", 0.0, 0.8333, 0.3722], ["N", 1.0, 0.3333, 0.3722], ["H", 0.3333, 1.0, 0.35], ["H", 0.1667, 0.1667, 0.35], ["H", 0.3333, 0.5, 0.35], ["H", 0.5, 0.8333, 0.35], ["H", 0.6667, 0.6667, 0.35], ["H", 0.6667, 0.1667, 0.35], ["H", 0.8333, 0.5, 0.35], ["H", 0.0, 0.8333, 0.35], ["H", 1.0, 0.3333, 0.35], ["Ga", 0.9923, 0.492, 0.0012], ["Ga", 0.171, 0.8308, 0.9992], ["Ga", 0.9968, 0.9935, 0.0039], ["Ga", 0.1558, 0.328, 0.9993], ["Ga", 0.3323, 0.6647, 1.0], ["Ga", 0.326, 0.1681, 0.9975], ["Ga", 0.4988, 0.4982, 0.0016], ["Ga", 0.6653, 0.8301, 0.001], ["Ga", 0.501, 0.0042, 0.0001], ["Ga", 0.6553, 0.3303, 0.9986], ["Ga", 0.8358, 0.6634, 0.0007], ["Ga", 0.8288, 0.1575, 0.9973], ["N", 0.1631, 0.66, 0.0137], ["N", 0.3328, 0.0031, 0.013], ["N", 0.1609, 0.1655, 0.0148], ["N", 0.327, 0.495, 0.013], ["N", 0.4988, 0.8344, 0.014], ["N", 0.4922, 0.3294, 0.0144], ["N", 0.669, 0.6658, 0.0146], ["N", 0.8293, 0.9966, 0.0145], ["N", 0.6684, 0.169, 0.0126], ["N", 0.8249, 0.4934, 0.014], ["N", 0.0036, 0.8285, 0.0148], ["N", 0.9909, 0.325, 0.0143], ["Ga", 0.1663, 0.6659, 0.0565], ["Ga", 0.3333, 0.0012, 0.056], ["Ga", 0.1673, 0.1676, 0.0569], ["Ga", 0.3319, 0.499, 0.0563], ["Ga", 0.4999, 0.8338, 0.0567], ["Ga", 0.4989, 0.3321, 0.0566], ["Ga", 0.6675, 0.6669, 0.057], ["Ga", 0.8325, 0.0004, 0.057], ["Ga", 0.6678, 0.1677, 0.0559], ["Ga", 0.8317, 0.4987, 0.0566], ["Ga", 0.0009, 0.8322, 0.0572], ["Ga", 0.9987, 0.3315, 0.0566], ["N", 0.0, 0.5, 0.0708], ["N", 0.1667, 0.8333, 0.0708], ["N", 0.0, 0.0, 0.0708], ["N", 0.1667, 0.3333, 0.0708], ["N", 0.3333, 0.6667, 0.0708], ["N", 0.3333, 0.1667, 0.0708], ["N", 0.5, 0.5, 0.0708], ["N", 0.6667, 0.8333, 0.0708], ["N", 0.5, 0.0, 0.0708], ["N", 0.6667, 0.3333, 0.0708], ["N", 0.8333, 0.6667, 0.0708], ["N", 0.8333, 0.1667, 0.0708], ["Ga", 0.0, 0.5, 0.1135], ["Ga", 0.1667, 0.8333, 0.1135], ["Ga", 0.0, 0.0, 0.1135], ["Ga", 0.1667, 0.3333, 0.1135], ["Ga", 0.3333, 0.6667, 0.1135], ["Ga", 0.3333, 0.1667, 0.1135], ["Ga", 0.5, 0.5, 0.1135], ["Ga", 0.6667, 0.8333, 0.1135], ["Ga", 0.5, 0.0, 0.1135], ["Ga", 0.6667, 0.3333, 0.1135], ["Ga", 0.8333, 0.6667, 0.1135], ["Ga", 0.8333, 0.1667, 0.1135], ["N", 0.1667, 0.6667, 0.1275], ["N", 0.3333, 1.0, 0.1275], ["N", 0.1667, 0.1667, 0.1275], ["N", 0.3333, 0.5, 0.1275], ["N", 0.5, 0.8333, 0.1275], ["N", 0.5, 0.3333, 0.1275], ["N", 0.6667, 0.6667, 0.1275], ["N", 0.8333, 1.0, 0.1275], ["N", 0.6667, 0.1667, 0.1275], ["N", 0.8333, 0.5, 0.1275], ["N", 0.0, 0.8333, 0.1275], ["N", 1.0, 0.3333, 0.1275], ["Ga", 0.1667, 0.6667, 0.1703], ["Ga", 0.3333, 1.0, 0.1703], ["Ga", 0.1667, 0.1667, 0.1703], ["Ga", 0.3333, 0.5, 0.1703], ["Ga", 0.5, 0.8333, 0.1703], ["Ga", 0.5, 0.3333, 0.1703], ["Ga", 0.6667, 0.6667, 0.1703], ["Ga", 0.8333, 1.0, 0.1703], ["Ga", 0.6667, 0.1667, 0.1703], ["Ga", 0.8333, 0.5, 0.1703], ["Ga", 0.0, 0.8333, 0.1703], ["Ga", 1.0, 0.3333, 0.1703], ["N", 0.0, 0.5, 0.1843], ["N", 0.1667, 0.8333, 0.1843], ["N", 0.0, 0.0, 0.1843], ["N", 0.1667, 0.3333, 0.1843], ["N", 0.3333, 0.6667, 0.1843], ["N", 0.3333, 0.1667, 0.1843], ["N", 0.5, 0.5, 0.1843], ["N", 0.6667, 0.8333, 0.1843], ["N", 0.5, 0.0, 0.1843], ["N", 0.6667, 0.3333, 0.1843], ["N", 0.8333, 0.6667, 0.1843], ["N", 0.8333, 0.1667, 0.1843], ["Ga", 0.0, 0.5, 0.2271], ["Ga", 0.1667, 0.8333, 0.2271], ["Ga", 0.0, 0.0, 0.2271], ["Ga", 0.1667, 0.3333, 0.2271], ["Ga", 0.3333, 0.6667, 0.2271], ["Ga", 0.3333, 0.1667, 0.2271], ["Ga", 0.5, 0.5, 0.2271], ["Ga", 0.6667, 0.8333, 0.2271], ["Ga", 0.5, 0.0, 0.2271], ["Ga", 0.6667, 0.3333, 0.2271], ["Ga", 0.8333, 0.6667, 0.2271], ["Ga", 0.8333, 0.1667, 0.2271], ["N", 0.1667, 0.6667, 0.2411], ["N", 0.3333, 1.0, 0.2411], ["N", 0.1667, 0.1667, 0.2411], ["N", 0.3333, 0.5, 0.2411], ["N", 0.5, 0.8333, 0.2411], ["N", 0.5, 0.3333, 0.2411], ["N", 0.6667, 0.6667, 0.2411], ["N", 0.8333, 1.0, 0.2411], ["N", 0.6667, 0.1667, 0.2411], ["N", 0.8333, 0.5, 0.2411], ["N", 0.0, 0.8333, 0.2411], ["N", 1.0, 0.3333, 0.2411], ["H", 0.3333, 1.0, 0.2634], ["H", 0.1667, 0.1667, 0.2634], ["H", 0.3333, 0.5, 0.2634], ["H", 0.5, 0.8333, 0.2634], ["H", 0.6667, 0.6667, 0.2634], ["H", 0.6667, 0.1667, 0.2634], ["H", 0.8333, 0.5, 0.2634], ["H", 0.0, 0.8333, 0.2634], ["H", 1.0, 0.3333, 0.2634], ["Al", 0.3488, 0.2174, 0.8786], ["O", 0.7714, 0.4231, 0.8068], ["O", 0.2874, 0.185, 0.9593], ["O", 0.3525, 0.2, 0.6532], ["Zn", 0.6732, 0.3968, 0.8852], ["Al", 0.0356, 0.2, 0.7123], ["O", 0.7483, 0.051, 0.8966], ["O", 0.417, 0.5805, 0.7963], ["Al", 0.635, 0.099, 0.8739], ["O", 0.7278, 0.5212, 0.9188], ["Al", 0.5871, 0.2769, 0.8233], ["O", 0.3003, 0.8252, 0.9101], ["Al", 0.863, 0.506, 0.9358], ["O", 0.0121, 0.2061, 0.8566], ["O", 0.9692, 0.6987, 0.8173], ["O", 0.0646, 0.1244, 0.9118], ["O", 0.2696, 0.3272, 0.8813], ["O", 0.9577, 0.4197, 0.7568], ["O", 0.8746, 0.037, 0.7026], ["O", 0.8797, 0.6726, 0.9607], ["Al", 0.1434, 0.7504, 0.8261], ["Al", 0.5534, 0.4376, 0.9329], ["Al", 0.5948, 0.6936, 0.7821], ["Al", 0.6155, 0.186, 0.9361], ["Zn", 0.2846, 0.1134, 0.8127], ["O", 0.0139, 0.1738, 0.7516], ["O", 0.4921, 0.6498, 0.7049], ["O", 0.5312, 0.8301, 0.9193], ["O", 0.9952, 0.9805, 0.9636], ["O", 0.1852, 0.1912, 0.7008], ["O", 0.4734, 0.5156, 0.8491], ["O", 0.5177, 0.018, 0.9589], ["O", 0.5355, 0.1216, 0.8038], ["O", 0.2655, 0.9271, 0.8193], ["O", 0.0276, 0.4946, 0.6523], ["Al", 0.6765, 0.4684, 0.7757], ["O", 0.9043, 0.914, 0.8603], ["O", 0.7929, 0.3179, 0.9234], ["Al", 0.3859, 0.5059, 0.8823], ["O", 0.5362, 0.1029, 0.9036], ["Al", 0.648, 0.6572, 0.8493], ["O", 0.0757, 0.6869, 0.7432], ["O", 0.5176, 0.0438, 0.6515], ["O", 0.2585, 0.5855, 0.7504], ["O", 0.8481, 0.6029, 0.7646], ["O", 0.2095, 0.079, 0.7578], ["Al", 0.0205, 0.9645, 0.8916], ["O", 0.734, 0.3424, 0.6509], ["O", 0.4919, 0.5067, 0.6536], ["Zn", 0.0066, 0.8299, 0.6706], ["O", 0.6486, 0.35, 0.747], ["Al", 0.9472, 0.3116, 0.9394], ["O", 0.9604, 0.472, 0.8549], ["O", 0.7545, 0.1641, 0.7527], ["O", 0.8147, 0.1292, 0.9547], ["O", 0.0227, 0.6026, 0.9141], ["O", 0.4258, 0.8645, 0.729], ["Al", 0.0942, 0.2652, 0.8895], ["O", 0.7424, 0.569, 0.857], ["O", 0.2076, 0.3634, 0.656], ["Zn", 0.2455, 0.8478, 0.7259], ["O", 0.7997, 0.1234, 0.6526], ["Al", 0.4097, 0.4308, 0.8147], ["O", 0.041, 0.8547, 0.9172], ["O", 0.4644, 0.929, 0.8584], ["O", 0.8954, 0.4683, 0.7064], ["Zn", 0.3464, 0.0237, 0.6679], ["O", 0.2038, 0.0422, 0.8776], ["Al", 0.1349, 0.7726, 0.9265], ["Al", 0.3974, 0.852, 0.9427], ["Al", 0.3415, 0.3276, 0.6749], ["O", 0.4814, 0.3139, 0.9038], ["Al", 0.3687, 0.6894, 0.7219], ["O", 0.7707, 0.6941, 0.7133], ["O", 0.1458, 0.6303, 0.7996], ["O", 0.6571, 0.8243, 0.6549], ["Al", 0.1221, 0.1471, 0.9487], ["Zn", 0.7826, 0.8788, 0.7309], ["O", 0.9508, 0.9582, 0.6514], ["Al", 0.1706, 0.496, 0.6718], ["Al", 0.4549, 0.7878, 0.8823], ["O", 0.3772, 0.6922, 0.9602], ["O", 0.2462, 0.2799, 0.8129], ["O", 0.0565, 0.3853, 0.9053], ["O", 0.182, 0.8685, 0.6523], ["Zn", 0.29, 0.9274, 0.8756], ["O", 0.22, 0.8225, 0.9606], ["O", 0.4236, 0.2184, 0.8445], ["Zn", 0.8727, 0.2713, 0.8418], ["Al", 0.0761, 0.5224, 0.7259], ["Al", 0.5164, 0.674, 0.9429], ["O", 0.4742, 0.3928, 0.7043], ["O", 0.3494, 0.0588, 0.7093], ["Al", 0.9268, 0.7374, 0.7366], ["Al", 0.5033, 0.6641, 0.6661], ["Al", 0.5891, 0.5637, 0.72], ["O", 0.2137, 0.6301, 0.6993], ["O", 0.07, 0.8775, 0.7111], ["Al", 0.7729, 0.3155, 0.731], ["O", 0.6116, 0.7853, 0.8659], ["O", 0.6614, 0.2054, 0.7025], ["Al", 0.9008, 0.8239, 0.9419], ["Al", 0.0976, 0.5586, 0.883], ["O", 0.1587, 0.726, 0.8626], ["O", 0.8297, 0.8842, 0.9154], ["Al", 0.7703, 0.9588, 0.8664], ["O", 0.3436, 0.6456, 0.6526], ["Zn", 0.9072, 0.8422, 0.8197], ["O", 0.6808, 0.2689, 0.8564], ["O", 0.4974, 0.5648, 0.9121], ["Al", 0.8775, 0.4921, 0.6688], ["O", 0.5207, 0.5269, 0.9621], ["O", 0.675, 0.8204, 0.9602], ["O", 0.9555, 0.4524, 0.9622], ["O", 0.3054, 0.6104, 0.8797], ["O", 0.5342, 0.3884, 0.8017], ["Al", 0.6762, 0.1728, 0.6666], ["Al", 0.8184, 0.9815, 0.6668], ["O", 0.7034, 0.7235, 0.813], ["Al", 0.3097, 0.6536, 0.786], ["O", 0.6347, 0.8318, 0.758], ["Al", 0.8585, 0.5362, 0.8371], ["Al", 0.7311, 0.9597, 0.9307], ["O", 0.971, 0.2652, 0.8047], ["Al", 0.9186, 0.2469, 0.7693], ["Zn", 0.5779, 0.9748, 0.758], ["O", 0.5942, 0.5644, 0.7585], ["O", 0.7302, 0.0657, 0.8436], ["Zn", 0.5068, 0.2412, 0.7186], ["Al", 0.9884, 0.5825, 0.7772], ["Al", 0.4443, 0.9566, 0.8186], ["Al", 0.1981, 0.0588, 0.72], ["O", 0.8765, 0.6415, 0.654], ["O", 0.6024, 0.3143, 0.9588], ["O", 0.0932, 0.287, 0.9596], ["O", 0.9237, 0.876, 0.7571], ["O", 0.0727, 0.3717, 0.7045], ["O", 0.0289, 0.0352, 0.8067], ["Al", 0.0687, 0.1999, 0.8218], ["O", 0.4316, 0.8311, 0.7937], ["Al", 0.0452, 0.0428, 0.7687]]}, "structure_after_r2scan": {"lattice_angstrom": [[9.567, 5.524, 0.0], [-9.567, 5.524, 0.0], [0.0, 0.0, 45.746]], "sites_fractional": [["Ga", 0.0072, 0.5022, 0.6121], ["Ga", 0.1709, 0.839, 0.6133], ["Ga", 0.9993, 0.9978, 0.6128], ["Ga", 0.1744, 0.3378, 0.6154], ["Ga", 0.335, 0.667, 0.6128], ["Ga", 0.338, 0.1734, 0.6141], ["Ga", 0.5025, 0.5019, 0.6141], ["Ga", 0.6685, 0.8341, 0.6128], ["Ga", 0.5032, 0.0051, 0.6123], ["Ga", 0.6757, 0.3382, 0.6119], ["Ga", 0.8401, 0.665, 0.6142], ["Ga", 0.8342, 0.1664, 0.6122], ["N", 0.1714, 0.6712, 0.5993], ["N", 0.3376, 0.0067, 0.599], ["N", 0.1673, 0.1682, 0.6006], ["N", 0.3363, 0.5007, 0.5986], ["N", 0.5022, 0.8358, 0.5997], ["N", 0.5075, 0.3386, 0.5998], ["N", 0.6724, 0.6681, 0.6006], ["N", 0.8329, 0.0, 0.5987], ["N", 0.6711, 0.1698, 0.5982], ["N", 0.8411, 0.5025, 0.5982], ["N", 0.0012, 0.8331, 0.599], ["N", 0.0048, 0.3322, 0.6003], ["Ga", 0.1675, 0.6678, 0.5566], ["Ga", 0.3337, 0.0011, 0.5567], ["Ga", 0.1668, 0.1673, 0.5573], ["Ga", 0.3334, 0.4996, 0.5566], ["Ga", 0.5001, 0.8336, 0.5567], ["Ga", 0.5009, 0.3341, 0.5569], ["Ga", 0.6676, 0.6665, 0.5572], ["Ga", 0.8332, 0.9999, 0.5563], ["Ga", 0.6671, 0.1671, 0.556], ["Ga", 0.8344, 0.5008, 0.5561], ["Ga", 0.9999, 0.8329, 0.5567], ["Ga", 0.0012, 0.333, 0.557], ["N", 0.0, 0.5, 0.5426], ["N", 0.1667, 0.8333, 0.5426], ["N", 0.0, 0.0, 0.5426], ["N", 0.1667, 0.3333, 0.5426], ["N", 0.3333, 0.6667, 0.5426], ["N", 0.3333, 0.1667, 0.5426], ["N", 0.5, 0.5, 0.5426], ["N", 0.6667, 0.8333, 0.5426], ["N", 0.5, 0.0, 0.5426], ["N", 0.6667, 0.3333, 0.5426], ["N", 0.8333, 0.6667, 0.5426], ["N", 0.8333, 0.1667, 0.5426], ["Ga", 0.0, 0.5, 0.4998], ["Ga", 0.1667, 0.8333, 0.4998], ["Ga", 0.0, 0.0, 0.4998], ["Ga", 0.1667, 0.3333, 0.4998], ["Ga", 0.3333, 0.6667, 0.4998], ["Ga", 0.3333, 0.1667, 0.4998], ["Ga", 0.5, 0.5, 0.4998], ["Ga", 0.6667, 0.8333, 0.4998], ["Ga", 0.5, 0.0, 0.4998], ["Ga", 0.6667, 0.3333, 0.4998], ["Ga", 0.8333, 0.6667, 0.4998], ["Ga", 0.8333, 0.1667, 0.4998], ["N", 0.1667, 0.6667, 0.4858], ["N", 0.3333, 1.0, 0.4858], ["N", 0.1667, 0.1667, 0.4858], ["N", 0.3333, 0.5, 0.4858], ["N", 0.5, 0.8333, 0.4858], ["N", 0.5, 0.3333, 0.4858], ["N", 0.6667, 0.6667, 0.4858], ["N", 0.8333, 1.0, 0.4858], ["N", 0.6667, 0.1667, 0.4858], ["N", 0.8333, 0.5, 0.4858], ["N", 0.0, 0.8333, 0.4858], ["N", 1.0, 0.3333, 0.4858], ["Ga", 0.1667, 0.6667, 0.443], ["Ga", 0.3333, 1.0, 0.443], ["Ga", 0.1667, 0.1667, 0.443], ["Ga", 0.3333, 0.5, 0.443], ["Ga", 0.5, 0.8333, 0.443], ["Ga", 0.5, 0.3333, 0.443], ["Ga", 0.6667, 0.6667, 0.443], ["Ga", 0.8333, 1.0, 0.443], ["Ga", 0.6667, 0.1667, 0.443], ["Ga", 0.8333, 0.5, 0.443], ["Ga", 0.0, 0.8333, 0.443], ["Ga", 1.0, 0.3333, 0.443], ["N", 0.0, 0.5, 0.429], ["N", 0.1667, 0.8333, 0.429], ["N", 0.0, 0.0, 0.429], ["N", 0.1667, 0.3333, 0.429], ["N", 0.3333, 0.6667, 0.429], ["N", 0.3333, 0.1667, 0.429], ["N", 0.5, 0.5, 0.429], ["N", 0.6667, 0.8333, 0.429], ["N", 0.5, 0.0, 0.429], ["N", 0.6667, 0.3333, 0.429], ["N", 0.8333, 0.6667, 0.429], ["N", 0.8333, 0.1667, 0.429], ["Ga", 0.0, 0.5, 0.3862], ["Ga", 0.1667, 0.8333, 0.3862], ["Ga", 0.0, 0.0, 0.3862], ["Ga", 0.1667, 0.3333, 0.3862], ["Ga", 0.3333, 0.6667, 0.3862], ["Ga", 0.3333, 0.1667, 0.3862], ["Ga", 0.5, 0.5, 0.3862], ["Ga", 0.6667, 0.8333, 0.3862], ["Ga", 0.5, 0.0, 0.3862], ["Ga", 0.6667, 0.3333, 0.3862], ["Ga", 0.8333, 0.6667, 0.3862], ["Ga", 0.8333, 0.1667, 0.3862], ["N", 0.1667, 0.6667, 0.3722], ["N", 0.3333, 1.0, 0.3722], ["N", 0.1667, 0.1667, 0.3722], ["N", 0.3333, 0.5, 0.3722], ["N", 0.5, 0.8333, 0.3722], ["N", 0.5, 0.3333, 0.3722], ["N", 0.6667, 0.6667, 0.3722], ["N", 0.8333, 1.0, 0.3722], ["N", 0.6667, 0.1667, 0.3722], ["N", 0.8333, 0.5, 0.3722], ["N", 0.0, 0.8333, 0.3722], ["N", 1.0, 0.3333, 0.3722], ["H", 0.3333, 1.0, 0.35], ["H", 0.1667, 0.1667, 0.35], ["H", 0.3333, 0.5, 0.35], ["H", 0.5, 0.8333, 0.35], ["H", 0.6667, 0.6667, 0.35], ["H", 0.6667, 0.1667, 0.35], ["H", 0.8333, 0.5, 0.35], ["H", 0.0, 0.8333, 0.35], ["H", 1.0, 0.3333, 0.35], ["Ga", 0.9916, 0.4925, 0.0012], ["Ga", 0.1704, 0.8314, 0.9992], ["Ga", 0.9969, 0.9942, 0.0038], ["Ga", 0.1553, 0.3287, 0.9993], ["Ga", 0.3317, 0.6653, 0.0001], ["Ga", 0.3256, 0.1689, 0.9975], ["Ga", 0.4982, 0.4987, 0.0016], ["Ga", 0.665, 0.8306, 0.0007], ["Ga", 0.5007, 0.0045, 0.0002], ["Ga", 0.6546, 0.3305, 0.9988], ["Ga", 0.8355, 0.6643, 0.0005], ["Ga", 0.8289, 0.1579, 0.9974], ["N", 0.1627, 0.6607, 0.0137], ["N", 0.3325, 0.0037, 0.013], ["N", 0.1606, 0.1662, 0.0149], ["N", 0.3267, 0.4958, 0.0131], ["N", 0.4989, 0.835, 0.0141], ["N", 0.4917, 0.3301, 0.0145], ["N", 0.6687, 0.6665, 0.0146], ["N", 0.8292, 0.9968, 0.0144], ["N", 0.6683, 0.1694, 0.0127], ["N", 0.8245, 0.4943, 0.014], ["N", 0.0034, 0.8292, 0.0147], ["N", 0.9906, 0.3257, 0.0143], ["Ga", 0.1662, 0.666, 0.0565], ["Ga", 0.3332, 0.0013, 0.0559], ["Ga", 0.1672, 0.1677, 0.0568], ["Ga", 0.3317, 0.499, 0.0563], ["Ga", 0.5, 0.834, 0.0566], ["Ga", 0.4986, 0.3323, 0.0567], ["Ga", 0.6675, 0.667, 0.0569], ["Ga", 0.8324, 0.0004, 0.0569], ["Ga", 0.6678, 0.1677, 0.0559], ["Ga", 0.8315, 0.4989, 0.0566], ["Ga", 0.0009, 0.8323, 0.0571], ["Ga", 0.9986, 0.3316, 0.0566], ["N", 0.0, 0.5, 0.0708], ["N", 0.1667, 0.8333, 0.0708], ["N", 0.0, 0.0, 0.0708], ["N", 0.1667, 0.3333, 0.0708], ["N", 0.3333, 0.6667, 0.0708], ["N", 0.3333, 0.1667, 0.0708], ["N", 0.5, 0.5, 0.0708], ["N", 0.6667, 0.8333, 0.0708], ["N", 0.5, 0.0, 0.0708], ["N", 0.6667, 0.3333, 0.0708], ["N", 0.8333, 0.6667, 0.0708], ["N", 0.8333, 0.1667, 0.0708], ["Ga", 0.0, 0.5, 0.1135], ["Ga", 0.1667, 0.8333, 0.1135], ["Ga", 0.0, 0.0, 0.1135], ["Ga", 0.1667, 0.3333, 0.1135], ["Ga", 0.3333, 0.6667, 0.1135], ["Ga", 0.3333, 0.1667, 0.1135], ["Ga", 0.5, 0.5, 0.1135], ["Ga", 0.6667, 0.8333, 0.1135], ["Ga", 0.5, 0.0, 0.1135], ["Ga", 0.6667, 0.3333, 0.1135], ["Ga", 0.8333, 0.6667, 0.1135], ["Ga", 0.8333, 0.1667, 0.1135], ["N", 0.1667, 0.6667, 0.1275], ["N", 0.3333, 1.0, 0.1275], ["N", 0.1667, 0.1667, 0.1275], ["N", 0.3333, 0.5, 0.1275], ["N", 0.5, 0.8333, 0.1275], ["N", 0.5, 0.3333, 0.1275], ["N", 0.6667, 0.6667, 0.1275], ["N", 0.8333, 1.0, 0.1275], ["N", 0.6667, 0.1667, 0.1275], ["N", 0.8333, 0.5, 0.1275], ["N", 0.0, 0.8333, 0.1275], ["N", 1.0, 0.3333, 0.1275], ["Ga", 0.1667, 0.6667, 0.1703], ["Ga", 0.3333, 1.0, 0.1703], ["Ga", 0.1667, 0.1667, 0.1703], ["Ga", 0.3333, 0.5, 0.1703], ["Ga", 0.5, 0.8333, 0.1703], ["Ga", 0.5, 0.3333, 0.1703], ["Ga", 0.6667, 0.6667, 0.1703], ["Ga", 0.8333, 1.0, 0.1703], ["Ga", 0.6667, 0.1667, 0.1703], ["Ga", 0.8333, 0.5, 0.1703], ["Ga", 0.0, 0.8333, 0.1703], ["Ga", 1.0, 0.3333, 0.1703], ["N", 0.0, 0.5, 0.1843], ["N", 0.1667, 0.8333, 0.1843], ["N", 0.0, 0.0, 0.1843], ["N", 0.1667, 0.3333, 0.1843], ["N", 0.3333, 0.6667, 0.1843], ["N", 0.3333, 0.1667, 0.1843], ["N", 0.5, 0.5, 0.1843], ["N", 0.6667, 0.8333, 0.1843], ["N", 0.5, 0.0, 0.1843], ["N", 0.6667, 0.3333, 0.1843], ["N", 0.8333, 0.6667, 0.1843], ["N", 0.8333, 0.1667, 0.1843], ["Ga", 0.0, 0.5, 0.2271], ["Ga", 0.1667, 0.8333, 0.2271], ["Ga", 0.0, 0.0, 0.2271], ["Ga", 0.1667, 0.3333, 0.2271], ["Ga", 0.3333, 0.6667, 0.2271], ["Ga", 0.3333, 0.1667, 0.2271], ["Ga", 0.5, 0.5, 0.2271], ["Ga", 0.6667, 0.8333, 0.2271], ["Ga", 0.5, 0.0, 0.2271], ["Ga", 0.6667, 0.3333, 0.2271], ["Ga", 0.8333, 0.6667, 0.2271], ["Ga", 0.8333, 0.1667, 0.2271], ["N", 0.1667, 0.6667, 0.2411], ["N", 0.3333, 1.0, 0.2411], ["N", 0.1667, 0.1667, 0.2411], ["N", 0.3333, 0.5, 0.2411], ["N", 0.5, 0.8333, 0.2411], ["N", 0.5, 0.3333, 0.2411], ["N", 0.6667, 0.6667, 0.2411], ["N", 0.8333, 1.0, 0.2411], ["N", 0.6667, 0.1667, 0.2411], ["N", 0.8333, 0.5, 0.2411], ["N", 0.0, 0.8333, 0.2411], ["N", 1.0, 0.3333, 0.2411], ["H", 0.3333, 1.0, 0.2634], ["H", 0.1667, 0.1667, 0.2634], ["H", 0.3333, 0.5, 0.2634], ["H", 0.5, 0.8333, 0.2634], ["H", 0.6667, 0.6667, 0.2634], ["H", 0.6667, 0.1667, 0.2634], ["H", 0.8333, 0.5, 0.2634], ["H", 0.0, 0.8333, 0.2634], ["H", 1.0, 0.3333, 0.2634], ["Al", 0.3431, 0.2199, 0.879], ["O", 0.7604, 0.4218, 0.8069], ["O", 0.2862, 0.1868, 0.9595], ["O", 0.3491, 0.2045, 0.6537], ["Zn", 0.6637, 0.3987, 0.8844], ["Al", 0.0299, 0.2054, 0.7128], ["O", 0.7417, 0.0498, 0.8964], ["O", 0.4077, 0.5791, 0.7967], ["Al", 0.628, 0.1005, 0.8741], ["O", 0.7222, 0.5183, 0.9191], ["Al", 0.5781, 0.2726, 0.8221], ["O", 0.298, 0.8264, 0.9099], ["Al", 0.8586, 0.5038, 0.9357], ["O", 0.0015, 0.202, 0.857], ["O", 0.9622, 0.6951, 0.8161], ["O", 0.0624, 0.1256, 0.9116], ["O", 0.2641, 0.3291, 0.8813], ["O", 0.9571, 0.43, 0.7576], ["O", 0.8684, 0.0422, 0.7035], ["O", 0.8792, 0.6747, 0.9605], ["Al", 0.1359, 0.7461, 0.8267], ["Al", 0.5478, 0.4382, 0.9329], ["Al", 0.5852, 0.6986, 0.7828], ["Al", 0.6108, 0.1871, 0.9361], ["Zn", 0.248, 0.098, 0.8228], ["O", 0.018, 0.1775, 0.7524], ["O", 0.4825, 0.6636, 0.7059], ["O", 0.5271, 0.8299, 0.9195], ["O", 0.9962, 0.9819, 0.9635], ["O", 0.1765, 0.1942, 0.7004], ["O", 0.4696, 0.5165, 0.8493], ["O", 0.5164, 0.0188, 0.9591], ["O", 0.5355, 0.1159, 0.8031], ["O", 0.2566, 0.9244, 0.8205], ["O", 0.023, 0.4975, 0.6528], ["Al", 0.6651, 0.4694, 0.7753], ["O", 0.894, 0.9122, 0.8595], ["O", 0.7887, 0.3157, 0.9241], ["Al", 0.3804, 0.5079, 0.8821], ["O", 0.5304, 0.1038, 0.9039], ["Al", 0.6427, 0.6606, 0.8497], ["O", 0.0729, 0.7047, 0.746], ["O", 0.5148, 0.0453, 0.6519], ["O", 0.2514, 0.5945, 0.7506], ["O", 0.8361, 0.6021, 0.7641], ["O", 0.1943, 0.0457, 0.7545], ["Al", 0.0084, 0.9628, 0.8913], ["O", 0.7309, 0.3447, 0.6512], ["O", 0.4888, 0.5144, 0.6542], ["Zn", 0.997, 0.8268, 0.67], ["O", 0.6382, 0.35, 0.747], ["Al", 0.9433, 0.3105, 0.9395], ["O", 0.9516, 0.4711, 0.855], ["O", 0.7578, 0.1744, 0.7523], ["O", 0.8151, 0.1277, 0.955], ["O", 0.0185, 0.6024, 0.9144], ["O", 0.415, 0.8796, 0.735], ["Al", 0.0882, 0.2652, 0.8893], ["O", 0.7382, 0.573, 0.8572], ["O", 0.2036, 0.3693, 0.6565], ["Zn", 0.2508, 0.8899, 0.7429], ["O", 0.797, 0.1267, 0.653], ["Al", 0.4034, 0.4318, 0.8149], ["O", 0.041, 0.8579, 0.9165], ["O", 0.4564, 0.9306, 0.8592], ["O", 0.8919, 0.4774, 0.7072], ["Zn", 0.3423, 0.0204, 0.6684], ["O", 0.1938, 0.0442, 0.8752], ["Al", 0.132, 0.7729, 0.9263], ["Al", 0.3951, 0.8535, 0.9427], ["Al", 0.3341, 0.3308, 0.6754], ["O", 0.4736, 0.3129, 0.9044], ["Al", 0.3597, 0.7091, 0.7228], ["O", 0.7558, 0.6997, 0.7143], ["O", 0.1361, 0.6257, 0.8005], ["O", 0.6537, 0.8289, 0.6553], ["Al", 0.1212, 0.1491, 0.9483], ["Zn", 0.7729, 0.8841, 0.7322], ["O", 0.947, 0.9627, 0.6515], ["Al", 0.1665, 0.5019, 0.6729], ["Al", 0.4463, 0.7893, 0.8829], ["O", 0.375, 0.6937, 0.9604], ["O", 0.2385, 0.2854, 0.8157], ["O", 0.0509, 0.3847, 0.9055], ["O", 0.1756, 0.8723, 0.6521], ["Zn", 0.2807, 0.927, 0.8756], ["O", 0.2177, 0.8236, 0.9604], ["O", 0.4187, 0.2147, 0.8453], ["Zn", 0.861, 0.271, 0.8411], ["Al", 0.0753, 0.5344, 0.727], ["Al", 0.513, 0.675, 0.9426], ["O", 0.4621, 0.4003, 0.7052], ["O", 0.3412, 0.0643, 0.7085], ["Al", 0.9146, 0.7414, 0.7368], ["Al", 0.4981, 0.6708, 0.667], ["Al", 0.5754, 0.5714, 0.7208], ["O", 0.2077, 0.6376, 0.6996], ["O", 0.0409, 0.8779, 0.7099], ["Al", 0.7676, 0.3219, 0.7311], ["O", 0.6034, 0.7864, 0.8662], ["O", 0.6566, 0.2117, 0.7025], ["Al", 0.9017, 0.8261, 0.9417], ["Al", 0.0888, 0.5563, 0.883], ["O", 0.1477, 0.7249, 0.8634], ["O", 0.8301, 0.8865, 0.9152], ["Al", 0.7617, 0.9598, 0.8655], ["O", 0.3389, 0.651, 0.653], ["Zn", 0.8981, 0.8407, 0.8178], ["O", 0.6718, 0.2689, 0.8562], ["O", 0.4914, 0.5643, 0.9121], ["Al", 0.873, 0.4949, 0.6693], ["O", 0.5174, 0.528, 0.9622], ["O", 0.6733, 0.8208, 0.96], ["O", 0.9519, 0.4515, 0.9624], ["O", 0.2985, 0.6109, 0.8798], ["O", 0.5242, 0.3856, 0.8016], ["Al", 0.6729, 0.1757, 0.667], ["Al", 0.8154, 0.9848, 0.6676], ["O", 0.6948, 0.7257, 0.8134], ["Al", 0.2994, 0.6508, 0.7869], ["O", 0.6281, 0.8422, 0.76], ["Al", 0.8489, 0.534, 0.837], ["Al", 0.7284, 0.9601, 0.9304], ["O", 0.96, 0.261, 0.8048], ["Al", 0.9215, 0.2565, 0.7688], ["Zn", 0.5789, 0.9921, 0.7619], ["O", 0.5828, 0.5681, 0.7592], ["O", 0.7205, 0.0662, 0.8435], ["Zn", 0.4981, 0.2466, 0.7179], ["Al", 0.9799, 0.5908, 0.7782], ["Al", 0.4362, 0.9555, 0.8197], ["Al", 0.1806, 0.0506, 0.7159], ["O", 0.8687, 0.6408, 0.6538], ["O", 0.5985, 0.3135, 0.9594], ["O", 0.092, 0.2879, 0.9598], ["O", 0.9097, 0.8748, 0.7596], ["O", 0.0685, 0.3779, 0.7056], ["O", 0.0388, 0.0387, 0.8072], ["Al", 0.0605, 0.2018, 0.8221], ["O", 0.4188, 0.8238, 0.7968], ["Al", 0.0446, 0.0402, 0.7685]]}, "definitions": "The barrier for holes is the channel's valence edge less the insulator's, and that for electrons is the insulator's conduction edge less the channel's. By our own rule, the glass's valence edge passes over one filled level for every 20 anions, which in oxides usually puts it 0.2 to 0.7 eV under the highest, and with nitrogen can put it further. Its conduction edge passes over up to as many empty levels that are spread over fewer than ten atoms.", "run_times": ["r²SCAN and HSE06 on the channel's crystal (4 atoms): 11 s on 16 vCPUs (Intel Xeon).", "melt, quench and vibrations of the glass with PET-MAD, 6 runs (132 atoms): 2,350 to 3,470 s each on 4 vCPUs (AMD EPYC).", "r²SCAN relaxation of the glass in the DFT code, 6 runs (132 atoms): 108 to 522 s each on 16 vCPUs (AMD EPYC, Intel Xeon).", "levels of the glass in the DFT code, once with HSE06 and twice with dielectric-dependent PBE0, 6 runs (132 atoms): 245 to 534 s each on 16 vCPUs (AMD EPYC, Intel Xeon).", "melt and quench of the insulator on the channel with PET-MAD, 10 runs (309 atoms): 706 to 2,311 s each on 16 vCPUs (AMD EPYC, Intel Xeon).", "r²SCAN relaxation of the stack in the DFT code, 10 runs (399 atoms): 346 to 827 s each on 16 vCPUs (AMD EPYC, Intel Xeon)."]}